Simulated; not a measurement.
{"step": "CH3C(O)O* → CH3CO* + O*", "face": "Rh(111)", "about": "Part of a network of reactions for the thermal atomic layer deposition of Rh on itself. The slab was cut from the crystal at rev-vdW-DF2's lattice (a = 3.811 Å), and is 6.6 Å thick, with its lowest 50% of atoms held. In rev-vdW-DF2's tests of this slab with Cl, CO and an adatom, a finer k-mesh than the energies' moved an energy of adsorption by up to 0.01 eV (0.6%), a wider cell (where the site was the same) by 0.04 eV (2.1%), and more held layers by 0.06 eV (3.0%), where the percentages are of those energies' mean size. The clean slab has no moment in rev-vdW-DF2, but r²SCAN+rVV10 has a magnetic state that is 3 meV an atom lower, which isn't used.", "method": "Plane-wave PAW DFT in our DFT code. rev-vdW-DF2 made the structures and vibrations, from starts that learned potentials proposed, and r²SCAN+rVV10, optB88-vdW and RPBE are single points on those structures. optB88-vdW is close kin to rev-vdW-DF2, so their agreement shows little, and RPBE has no dispersion, so it binds large fragments too weakly. A star marks what is adsorbed. Each fragment is alone in its cell on a clean face, where a film that grows is crowded and rough. Energies are electronic, with no zero-point energy unless they say so. The slab is Rh64, with its lowest 32 atoms held, in a cell of 1.01 nm² by 25 Å, with a dipole correction. Its k-mesh is 2×2 shifted for structures and 3×3 shifted for energies, which are extrapolated from a Gaussian smearing of 0.2 eV. Each energy had a search for lower electronic states. rev-vdW-DF2's also tested for a magnet, and the other methods have spin only where it found one. Wavenumbers are with the slab held still, so by the reduced mass the stretch of a bond to one of its atoms is too low, by up to about half where that atom is much the lighter. Reactants and products are each at their lowest found, and apart, from runs that aren't among those timed here. Atoms count as bonded within 1.22 times the sum of their covalent radii plus 0.1 Å, and hollows of different stacking aren't told apart.", "search": "The learned potential PET-MAD began 18 scans and 40 guesses with the bonds half made, and refined the lowest, which it also tried at 24 other places. Another learned potential climbed from 32 copies of the lowest tops. DFT tried 3 of the lowest paths, and a lower one may exist. Moves between sites and conformers are taken to be faster than the step. One calculator jumped between all these structures, which is the likely cause of any warning on its trajectory's energy.", "known_errors": ["Against 15 barriers of small molecules on Ru, Rh, Ir and NiAl, derived from measurements (three are those of functionals that match molecular beams, one of them RPBE), the mean absolute error was 0.41 eV (46% of the mean size) in rev-vdW-DF2, 0.50 (55%) in r²SCAN+rVV10, 0.35 (39%) in optB88-vdW and 0.16 (18%) in RPBE. On average rev-vdW-DF2 put the 7 from the gas 0.56 eV (77%) too low, the 5 splittings on the surface 0.29 eV (31%) too low and the 3 recombinations 0.28 eV (22%) too high. In rev-vdW-DF2, 29 differences between them of over 0.2 eV (0.87 on average) were 58% off, and 86% had the right sign. So rev-vdW-DF2 missed our pass mark (0.2 eV and 25%, with differences under 50% off and 85% right in sign). RPBE met it. Trends between faces are barely tested. No measured case had a halogen, a precursor or a large ligand, or was on Mo or a silicide.", "A random 162 steps were searched again on PET-MAD alone, about three times as hard and from another seed. In rev-vdW-DF2 its top was over 0.1 eV lower (about 14% of a typical barrier) in 24, and that much higher in 11. Only 10 of the lower ones were converged saddles that lead to the products, and those were at most 0.5 eV lower.", "As a test of the program alone, VASP made r²SCAN+rVV10 single points on the same structures for 1099 steps of smaller fragments without spin. Its barriers differed from our DFT code's by a mean 0.004 eV (0.6% of their mean size), and by at most 0.03."], "outcome": "The top is a saddle that was converged on DFT's forces, with a negative curvature along its mode. DFT relaxations from its two sides gave the structures before and after it. Those could stop at 0.05 eV/Å, so either may be a shelf and no true minimum.", "top_above_the_reactants_eV": {"rev-vdW-DF2": 1.09, "r²SCAN+rVV10": 1.1, "optB88-vdW": 1.13, "RPBE": 1.43, "range": "0.34 eV, 29% of their mean size (0.04 eV without RPBE)"}, "reaction_energy_eV": {"rev-vdW-DF2": 0.23, "r²SCAN+rVV10": 0.21, "optB88-vdW": 0.25, "RPBE": 0.45, "range": "0.24 eV, 84% of their mean size (0.04 eV without RPBE)", "signs": "agree"}, "rates": {"about": "By transition-state theory, at kT/h over the highest in free energy of the top and the two sides, with no tunnelling, diffusion or count of equivalent paths. Where two fragments meet, a constant is per site, and is to be multiplied by both coverages. The adsorbate's atoms vibrate harmonically on a rigid slab, with imaginary modes and those under 50 cm⁻¹ raised to that, which understates the entropy of what is loosely bound.", "°C": [200, 300, 400], "forward": {"rev-vdW-DF2_zero_point_change_to_the_top_eV": -0.07, "rev-vdW-DF2_prefactor_over_the_top_at_300_°C_per_s": "5.8e+11", "log10_rate_constant_per_s": {"rev-vdW-DF2": [0.9, 2.8, 4.2], "r²SCAN+rVV10": [0.7, 2.7, 4.1], "optB88-vdW": [0.4, 2.4, 3.8], "RPBE": [-2.8, -0.2, 1.6], "range": [3.7, 3.0, 2.6], "range_without_RPBE": [0.5, 0.4, 0.4]}}, "backward": {"rev-vdW-DF2_zero_point_change_to_the_top_eV": -0.01, "rev-vdW-DF2_prefactor_over_the_top_at_300_°C_per_s": "1.3e+12", "log10_rate_constant_per_s": {"rev-vdW-DF2": [3.0, 4.6, 5.7], "r²SCAN+rVV10": [2.6, 4.3, 5.5], "optB88-vdW": [2.7, 4.4, 5.5], "RPBE": [1.7, 3.6, 4.9], "range": [1.3, 1.0, 0.8], "range_without_RPBE": [0.4, 0.3, 0.2]}}}, "in_rev-vdW-DF2": {"apart": {"CH3C(O)O*": "O to 1 Rh (×2)", "CH3CO*": "C to 1 Rh; O to 1 Rh", "O*": "O to 3 Rh"}, "along_the_path": {"before": {"eV_against_the_top_on_the_structures_mesh": -1.02, "parting_C5–O7_Å": 1.27, "bonded": "O to 1 Rh (×2)"}, "top": {"eV_against_the_top_on_the_structures_mesh": 0.0, "parting_C5–O7_Å": 1.74, "bonded": "C to 1 Rh; O to 1 Rh; O to 3 Rh"}, "after": {"eV_against_the_top_on_the_structures_mesh": -0.78, "parting_C5–O7_Å": 2.96, "bonded": "C to 2 Rh; O to 1 Rh; O to 3 Rh"}}, "at_the_top": {"bonds_to_the_slab_Å": {"C5–Rh(s)": [2.05], "O6–Rh(s)": [2.13], "O7–Rh(s)": [2.04, 2.13, 2.15]}, "own_bonds_Å": {"C1–H2": 1.1, "C1–H3": 1.09, "C1–H4": 1.1, "C1–C5": 1.5, "C5–O6": 1.26, "C5–O7": 1.74}, "bader_charge_e": -0.77, "bader_charges_e": {"C1": 0.05, "H2": 0.04, "H3": 0.04, "H4": 0.04, "C5": 0.89, "O6": -1.06, "O7": -0.78}, "work_function_eV": {"clean": 5.43, "with_it": 5.03}, "d_band_centre_of_the_bonded_atoms_when_clean_eV": -1.77, "largest_move_of_a_slab_atom_Å": 0.14, "wavenumbers_cm-1": "392i 118 129 173 182 254 303 336 447 500 579 937 983 1051 1337 1396 1410 1423 2945 3014 3055", "structure_Å": "C1 0.00 0.00 3.20; H2 0.08 -1.08 3.37; H3 -1.05 0.26 3.03; H4 0.38 0.53 4.09; C5 0.85 0.35 2.02; O6 2.11 0.35 2.08; O7 0.24 1.87 1.41; Rh(s) 0.12 0.19 0.12; Rh(s) 2.83 0.26 0.08; Rh(s) -1.26 2.62 0.06; Rh(s) 1.50 2.67 0.02"}}, "run_times": ["a search for a fragment's poses with the learned potential PET-MAD (71 atoms): 296 s on 16 vCPUs (AMD EPYC).", "a search for a step's saddles with the learned potential PET-MAD (71 atoms): 991 s on 16 vCPUs (AMD EPYC).", "rev-vdW-DF2 search for a saddle and its ends in our DFT code, with the learned potential PET-MAD choosing the steps (71 atoms): 677 s on 16 vCPUs (AMD EPYC).", "rev-vdW-DF2 relaxation of a slab in our DFT code (64 atoms): 27 s on 16 vCPUs (AMD EPYC).", "rev-vdW-DF2 single point on a slab in our DFT code, with a search for lower electronic states, 3 runs (64 to 71 atoms): 18 to 275 s each on 16 vCPUs (AMD EPYC).", "r²SCAN+rVV10 single point on a slab in our DFT code, with a search for lower electronic states, 2 runs (64 to 71 atoms): 101 to 146 s each on 16 vCPUs (AMD EPYC).", "optB88-vdW single point on a slab in our DFT code, with a search for lower electronic states, 2 runs (64 to 71 atoms): 40 to 44 s each on 16 vCPUs (AMD EPYC).", "RPBE single point on a slab in our DFT code, with a search for lower electronic states, 2 runs (64 to 71 atoms): 29 to 44 s each on 16 vCPUs (AMD EPYC).", "searches for saddles and their ends with a learned potential, and not DFT (71 atoms): 20 s on one shared H100.", "rev-vdW-DF2 force constants of an adsorbate by finite differences in our DFT code, 2 runs (71 atoms): 307 to 340 s each on 16 vCPUs (AMD EPYC)."]}